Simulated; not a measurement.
{"formula": "Ra4NpN5", "space_group": "I4", "property": "refractive index and optical absorption", "method": {"name": "r²SCAN by independent particles, moved to HSE06's gap, without excitons, local fields, phonons or spin–orbit coupling", "program": "dft", "known_error": "In our tests on 54 crystals with direct gaps over 1.2 eV, it missed the refractive index measured below the gap by 3% on average, while Abbe numbers were about a quarter too high, and absorption near the edge was often only half the measured."}, "notes": ["The onsets share the error of HSE06's gap. In our three tests on gaps that end in an empty f level, HSE06 without spin–orbit coupling lay 0 to 1.1 eV above the measured optical gap.", "Coordinates of k are in the reciprocal axes of the conventional cell.", "The remaining notes are on the crystal's structure and ground state.", "Nearly all the compounds of Ra from which the hull is built are copies of like elements' compounds, so a missing competing phase is likelier than usual.", "With spin–orbit coupling a gap in r²SCAN is usually too narrow, so it needn't be nearer the real one than the gap without."], "caution": "Some of these results are doubtful; see the notes after them.", "values": {"refractive_index_at_long_wavelengths": 2.59, "electronic_permittivity": 6.69, "refractive_index_at_589_nm": 2.87, "refractive_index_at_589_nm_by_polarisation": {"across c": 2.96, "along c": 2.68}, "birefringence_at_long_wavelengths": 0.216, "birefringence_at_589_nm": 0.286, "abbe_number": null, "onset_of_direct_absorption_at_1_per_μm_eV": 2.36, "onset_above_band_gap_eV": 0.85, "onset_of_direct_absorption_at_10_per_μm_eV": 2.74, "direct_absorption_at_589_nm_per_μm": 0.56, "efficiency_of_an_ideal_solar_cell_0.5_μm_thick_by_direct_absorption_percent": 10.9}, "structure": {"cell": {"a": 8.754, "c": 5.716}, "sites": [["Ra", "8c", 0.1011, 0.2963, 0], ["Np", "2a", 0, 0, 0.4844], ["N", "2a", 0, 0, 0.1025], ["N", "8c", 0.0813, 0.2211, 0.5038]], "relaxed_in": "r²SCAN", "starting_structure": "a guess, made by putting other elements into another crystal's structure, with its cell estimated from like compounds, by learned potentials and a fit to DFT's volumes"}, "ground_state": {"method": "r²SCAN", "program": "dft", "energy_above_hull_meV_per_atom": 36, "magnetic_order": "none"}, "notes_on_the_results": {"notes": ["Every transition is moved up by 1.29 eV, which makes the least direct gap 2.00 eV, as in HSE06. The band gap in HSE06 is 1.52 eV, and without phonons nothing is absorbed between the two.", "The transition across r²SCAN's least direct gap, at the zone-boundary point k = (0.5, 0.5, 0), is forbidden or nearly so: its Kane energy 2|p|²/m is under 0.01 eV. No transition at that point up to 3.0 eV higher has a mean Kane energy of 1 eV.", "Direct absorption that is under 1 per μm, but can still matter in a thick piece, begins at the least direct gap of 2.00 eV.", "Some polarisation reaches 1 per μm at 2.27 eV, and at 2.65 eV all of them do, a spread of 0.38 eV. By axis, it is first reached at 2.27 eV across c and 2.65 eV along c. In between, the strongest absorption falls back to 0.99 per μm, at 2.54 eV.", "Up to 9 eV, the mean ε₂, smoothed by 0.1 eV, has peaks of 5.6 at 3.1 eV, 5.1 at 3.9 eV, 7.4 at 5.3 eV and 5.8 at 7.0 eV.", "Light of 589 nm lies above the direct gap, so the index there is the real part of a complex one, which we haven't tested and which can change fast with the wavelength. The mean index rises by 0.3514 from 656 to 486 nm, for an Abbe number of 5.3, which doesn't count, since the crystal absorbs at or near those wavelengths.", "Sunlight (AM1.5G) offers 28.5 mA/cm² above the band gap of 1.52 eV, of which a film 500 nm thick on a mirror, with no reflection at its front, absorbs 9.9 by direct transitions. With only the radiative loss of a perfect absorber with that gap, a film's efficiency would be 10.9%. With so indirect a gap a real film also absorbs with a phonon's help, as silicon does, and could be far more efficient. That is as uncertain as the absorption near the edge.", "The shift exceeds the gap that it corrects, so the strength of the absorption near the edge is uncertain. With an empty 5f shell, the real absorption can begin far under HSE06's gap. UO₃'s begins about 1 eV under it (Wei et al., Chem. Sci. 16, 6744, 2025), and uranyl salts absorb from 2.5 eV (Skrodzki et al., Sci. Rep. 8, 11629, 2018), though our HSE06 gives UO₂F₂ a gap of 5.0 eV. If p, d or f levels of Np form a band edge, spin–orbit coupling mixes them, which can brighten a weak or forbidden transition, though not one that parity forbids, and can shrink the spread between polarisations. r²SCAN misplaces the f levels of Np, so the transitions from or to them are unreliable.", "Spin–orbit coupling, which is left out, narrows the least direct gap by 0.26 eV, and may move the onsets by as much. The absorption at 589 nm could then be much stronger.", "The remaining notes are on the crystal's structure and ground state.", "At its size, the gap in r²SCAN is typically 20 to 40% too narrow, by our tests, and can be under half the real one."]}, "run_times": {"this_property": ["HSE06 single point with band energies (10 atoms, 81 k-points, bands at 7 k-points): 13 min on 32 vCPUs (Intel Xeon).", "r²SCAN single point with independent-particle optics, 2 runs (10 atoms, 160 k-points): 91 s (1 k-point for the optics, 47 empty bands) and 14 min (74 empty bands, k·p interpolation between the k-points) on 4 vCPUs (Intel Xeon).", "Together these used 8.0 vCPU-hours."]}}